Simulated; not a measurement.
{"formula": "Sr2YRhO6", "space_group": "P2_1/c", "property": "surface energy and work function", "of": {"face": "(1 0 -1)", "termination": "O, with O at 0.20 Å and O at 0.94 Å beneath it as cut"}, "method": {"name": "r²SCAN on a slab", "program": "dft", "known_error": "In our r²SCAN tests on four faces of Fe and Ni, work functions were 0.25 to 1.0 eV too low, and Fe's mean surface energy matched measurement; other magnets' are untested."}, "notes": ["The slab was started in the crystal's magnetic order, and no other was tried at the face.", "The surface stress is rough: in our test on one face of a metal, it went from 0.8 to 1.9 N/m with the mesh and the thickness.", "The moments are sizes, for each element's outermost atoms, however deep those lie. Each is within a sphere whose radius is about 0.4 of its atom's shortest bond, so a change in that bond at the face changes the value by that alone.", "The cut breaks 12.7 Sr–O (2.54 to 2.78 Å), 4.2 Rh–O (1.95 Å) and 4.2 Y–O (2.21 Å) bonds per nm², besides 4.2 Sr–O (3.25 Å) contacts, for the two new faces together.", "The slab is bare and stoichiometric. A learned potential (PET-OMat) chose its cut and starting positions, from which r²SCAN relaxed it. A reconstruction may have been missed, and no other thickness was tried.", "The remaining notes are on the crystal's structure and ground state.", "Without a U, r²SCAN can turn an insulating oxide or halide with moments into a metal.", "r²SCAN can give a metal moments that are too large, or that the real one lacks, and can choose the wrong order."], "caution": "The crystal's structure or ground state is in some doubt; see the notes after the results.", "structure": {"cell": {"a": 5.766, "b": 5.789, "c": 9.951, "beta": 124.95}, "sites": [["Sr", "4e", 0.2585, 0.0329, 0.7512], ["Y", "2a", 0, 0, 0], ["Rh", "2d", 0.5, 0, 0.5], ["O", "4e", 0.1967, 0.0145, 0.2661], ["O", "4e", 0.2684, 0.7011, 0.0361], ["O", "4e", 0.339, 0.23, 0.0376]], "relaxed_in": "r²SCAN", "starting_structure": "a calculated one from the Alexandria database", "slab": {"atoms": 40, "thickness_A": 11.5, "surface_cell": {"a": 5.79, "b": 8.16, "gamma": 90.0}}}, "values": {"surface_energy_J_per_m2": 1.27, "work_function_eV": 5.06, "tensile_surface_stress_averaged_over_directions_N_per_m": -0.6, "outer_atoms_move_out_from_slab_middle_A": {"O": -0.37}, "moment_within_spheres_of_topmost_atoms_μB": {"Rh": 0.83}, "their_moment_within_spheres_in_the_crystal_μB": {"Rh": 0.94}}, "ground_state": {"method": "r²SCAN", "program": "dft", "energy_above_hull_meV_per_atom": 0, "magnetic_order": "ferromagnetic"}, "notes_on_the_results": {"notes": ["The remaining notes are on the crystal's structure and ground state.", "The ground state leaves out spin–orbit coupling, which is strong on Rh, and can change or remove the moments, and with them the order and any gap."]}, "run_times": {"this_property": ["The learned potential PET-OMat, first guess at the structure, which DFT may not use (20 atoms): 14 s on 4 vCPUs (AMD EPYC).", "The learned potential PET-OMat, screening and relaxations of candidate slabs, 3 runs (at most 96 atoms): from 76 s (1 face) to 6.5 min (14 faces) on 16 vCPUs, summing to 9.5 min.", "r²SCAN relaxation in a fixed cell, 3 runs (40 atoms, spin-polarised, cell with vacuum): from 94 s (35 k-points, 9 steps) to 2.9 min (49 k-points, 9 steps) on 16 vCPUs (AMD EPYC), summing to 6.7 min.", "r²SCAN single point, 6 runs (spin-polarised): from 38 s (20 atoms, 800 k-points) to 5.1 min (40 atoms, 70 k-points, cell with vacuum) on 16 vCPUs, summing to 12 min.", "r²SCAN single point with band energies (40 atoms, 70 k-points, bands at 29 k-points, spin-polarised, cell with vacuum): 10 min on 16 vCPUs (Intel Xeon).", "Together these used 10 vCPU-hours.", "These runs were for 3 cuts of its faces together."]}}